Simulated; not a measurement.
{"formula": "Gd2Ti4O11", "space_group": "C2/c", "property": "relaxed structure and formation energy", "method": {"name": "r²SCAN", "program": "dft", "known_error": "On oxides and halides in our tests, it missed measured formation enthalpies by 0.07 eV per atom and volumes by 1% on average. Its competing phases and elements may have used any of our builds. Put on one zero, their energies agreed within 0.13 meV per atom in nine of ten, but about one magnetic run in fifty ended in another state."}, "notes": ["A learned potential took the relaxation's first steps, and DFT finished it. No distortion of lower symmetry was looked for, except any that an order of spins or orbitals brings, so the crystal may be unstable against one.", "The hull is built from a list of measured and predicted phases of these elements, in the same method. Most of those were relaxed by a learned potential and then loosely by DFT, which in a few left the potential's cell as it was.", "In our tests the cohesive energies of 22 transition metals missed by 0.4 eV per atom on average, and a compound carries its elements' errors in proportion.", "A label such as Ti1 counts that element's sites, in the structure's order.", "The formation energy is relative to ferromagnetic hcp Gd, ω-Ti (lower in r²SCAN than its usual form) and O₂ molecules.", "Our list of phases has no other structure of this formula, so none was compared.", "In a wide-gap oxide of Ti, V, Nb, Ta, Mo or W, the gap in r²SCAN is typically 0 to 15% below the measured edge of absorption, by our tests.", "r²SCAN can choose the wrong magnetic order, or give one to a crystal that really has none."], "caution": "Some of these results are doubtful; see the notes after them.", "structure": {"cell": {"a": 13.386, "b": 5.061, "c": 12.589, "beta": 108.85}, "sites": [["Gd", "8f", 0.1976, 0.0071, 0.0939], ["Ti", "8f", 0.0306, 0.4474, 0.9027], ["Ti", "8f", 0.1123, 0.0592, 0.3096], ["O", "4e", 0, 0.3472, 0.25], ["O", "8f", 0.0462, 0.1395, 0.6671], ["O", "8f", 0.0688, 0.347, 0.0564], ["O", "8f", 0.1401, 0.2748, 0.4416], ["O", "8f", 0.1607, 0.2325, 0.9025], ["O", "8f", 0.2212, 0.1764, 0.2757]], "relaxed_in": "r²SCAN", "before_relaxation": {"source": "a guess, made by putting other elements into another crystal's structure, and relaxing or resizing it with learned potentials", "space_group": "C2/c", "cell": {"a": 13.442, "b": 5.056, "c": 12.607, "beta": 108.87}, "sites": [["Gd", "8f", 0.1969, 0.0083, 0.0951], ["Ti", "8f", 0.031, 0.4493, 0.9025], ["Ti", "8f", 0.1117, 0.0571, 0.3101], ["O", "4e", 0, 0.3466, 0.25], ["O", "8f", 0.0457, 0.1393, 0.6673], ["O", "8f", 0.0689, 0.3464, 0.0565], ["O", "8f", 0.1389, 0.2702, 0.4426], ["O", "8f", 0.1607, 0.2378, 0.9018], ["O", "8f", 0.2208, 0.1779, 0.2762]]}}, "values": {"formation_energy_eV_per_atom": -3.508, "energy_above_hull_meV_per_atom": 0, "cohesive_energy_eV_per_atom": 6.92, "band_gap_eV": 3.64, "gap_is_direct": false, "least_direct_gap_eV": 3.65, "density_g_per_cm3": 5.61, "volume_Å3_per_atom": 11.87, "magnetic_order": "antiferromagnetic", "kind_of_order_is_decided_in_this_method": false, "net_moment_μB_per_formula_unit": 0.0, "dimensions_of_bonding": 3, "is_polar": false, "nearest_neighbours_Å": {"Ti–O": 1.75, "Gd–O": 2.3}, "neighbours": {"Gd": "8 O at 2.30 to 2.63 Å", "Ti1": "6 O at 1.89 to 2.11 Å [TiO₆ octahedron, uneven bonds, angles 78 to 105°]", "Ti2": "6 O (5 at 1.75 to 2.05 and 1 at 2.45 Å) [TiO₆ octahedron, uneven bonds, angles 75 to 106°]", "O1": "4 Ti (2 at 2.05 and 2 at 2.11 Å)", "O2": "3 Ti (1 at 1.92, 1 at 2.00 and 1 at 2.45 Å, the nearest two 147° apart) and 1 Gd at 2.59 Å", "O3": "2 Ti at 1.89 and 1.90 Å (99° apart) and 1 Gd at 2.37 Å", "O4": "2 Ti at 1.92 and 1.98 Å (106° apart) and 2 Gd at 2.31 and 2.63 Å", "O5": "2 Ti at 1.86 and 2.05 Å (107° apart) and 2 Gd at 2.30 and 2.57 Å", "O6": "1 Ti at 1.75 Å and 2 Gd at 2.35 and 2.37 Å"}, "shortest_distances_of_other_pairs_Å": {"Ti–Ti": 2.87, "Gd–Ti": 3.28, "Gd–Gd": 3.97}, "lowest_mixture_of_other_formulas": [{"formula": "Gd2Ti2O7", "space_group": "Fd-3m", "share_of_atoms": 0.647, "formation_energy_eV_per_atom": -3.59, "structure_is_from": "the Materials Project"}, {"formula": "TiO2", "space_group": "I4_1/amd", "share_of_atoms": 0.353, "formation_energy_eV_per_atom": -3.326, "structure_is_from": "the Materials Project"}], "energy_above_that_mixture_meV_per_atom": -10}, "notes_on_the_results": {"notes": ["The lowest orders that were compared lie within 1 meV per magnetic atom of each other, so in this method the crystal would order only below about 10 K, if at all, unless other pairs of spins couple more strongly.", "Through its 8 O, Gd shares edges with 2 Gd and 5 Ti, and corners with 2 Gd and 5 Ti. Through its 6 O, Ti1 shares edges with 2 Gd and 3 Ti, and corners with 3 Gd and 3 Ti (Ti–O–Ti 121 to 147°). Through its 6 O, Ti2 shares a face with 1 Ti, edges with 3 Gd and 2 Ti, and corners with 2 Gd and 2 Ti (Ti–O–Ti 126 to 147°).", "The TiO₂ in the mixture lies 14 meV per atom below its usual form, which is in space group P4_2/mnm (COD 9001681).", "The relaxed crystal is itself among the listed phases, one built by analogy with a form of Nd₂Ti₄O₁₁.", "The magnetic order is undecided, since the lowest states are too close to rank with confidence.", "The band gap is indirect, from a point near k = (1, 0.25, 0) to the zone-boundary point k = (1, 0, 0). The least direct gap lies at the zone-boundary point k = (1, 0, 0). Here k is in the reciprocal axes of the conventional cell."]}, "run_times": {"relaxation_and_ground_state": ["The learned potential PET-OMat, first guess at the structure, which DFT may not use (34 atoms): 12 s on 4 vCPUs (AMD EPYC).", "r²SCAN single point, 17 runs (spin-polarised): from 9 s (34 atoms, 30 k-points, light settings) to 98 s (34 atoms, 120 k-points) on 16 vCPUs (AMD EPYC), summing to 7.4 min.", "r²SCAN relaxation (34 atoms, 30 k-points, spin-polarised, 6 steps): 29 s on 16 vCPUs (AMD EPYC).", "r²SCAN single point with band energies, 2 runs (34 atoms, 120 k-points, spin-polarised): 57 s (bands at 15 k-points) and 1.8 min (bands at 62 k-points) on 16 vCPUs (AMD EPYC).", "Together these used 2.9 vCPU-hours."]}}